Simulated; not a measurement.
{"formula": "PaSBr3", "space_group": "C2/m", "property": "one free layer's structure and bands, and the energy to peel it off the crystal", "method": {"name": "r²SCAN+rVV10, with HSE06 for the gap that is marked so", "program": "dft", "known_error": "In our tests its exfoliation energies lay within the wide scatter of measurements for three crystals and 35% under the one measurement for a fourth, the gaps of 11 monolayers were on average a fifth narrower than tunnelling spectra give on a substrate (which itself narrows them), and the ionisation energies of three dichalcogenides were within 0.15 eV of the usual values on a substrate, so that with the narrow gaps their affinities came out 0.4 to 0.6 eV too large, while wide-gap BN's ionisation energy was 1.5 eV too small. Those tests were all without HSE06."}, "notes": ["Here k is in the reciprocal vectors of the layer's cell.", "The layer's other figures leave out spin–orbit coupling.", "The shortest contact between the crystal's layers is S–Br.", "The layer was relaxed with about 14 Å of vacuum between its images, keeping its symmetry, and wasn't tested for distortions or unstable vibrations. Its cell is converged to about 0.3% by its stress, with any steps made between relaxations in fixed cells.", "The space group and the ground state are the bulk crystal's, as are the sizes of the errors in the later notes, though their warnings about the method hold for the layer too.", "The remaining notes are on the crystal's structure and ground state.", "Few compounds of Pa have been made, so a missing competing phase is likelier than usual.", "Where empty 5f levels set the gap, that in r²SCAN+rVV10 can be far narrower than a hybrid functional's, and we haven't tested it against measurement.", "With spin–orbit coupling a gap in r²SCAN+rVV10 is usually too narrow, so it needn't be nearer the real one than the gap without."], "caution": "Some of these results are doubtful; see the notes after them.", "values": {"exfoliation_energy_meV_per_Å2": 8.3, "exfoliation_energy_meV_per_atom": 40, "exfoliation_energy_without_relaxing_the_layer_meV_per_Å2": 14.9, "layer_band_gap_eV": 2.0, "layer_gap_is_direct": null, "layer_least_direct_gap_eV": 2.01, "layer_least_direct_gap_at": "k = (0.5, −0.5)", "layer_band_gap_hse06_eV": 2.9, "layer_band_gap_with_spin_orbit_eV": 1.73, "layer_ionisation_energy_eV": 7.26, "layer_electron_affinity_eV": 5.26, "layer_magnetic_order": "none", "layer_thickness_between_outermost_nuclei_Å": 4.99, "layer_strain_when_freed_percent": {"least": -2.7, "greatest": 1.3}, "layer_spacing_in_the_crystal_Å": 6.28, "shortest_contact_between_layers_Å": 3.54}, "structure": {"free_layer": {"layer_group_in_its_standard_setting": "c2/m11", "cell": {"a": 6.911, "b": 6.911, "gamma": 100.11}, "columns": ["element", "x", "y", "height_Å"], "atoms": [["Pa", 0.3162, 0.6838, -0.403], ["Pa", 0.6838, 0.3162, 0.403], ["S", 0.5362, 0.4638, -1.592], ["S", 0.4638, 0.5362, 1.592], ["Br", 0.1609, 0.8391, -2.494], ["Br", 0.0431, 0.3313, -1.15], ["Br", 0.6687, 0.9569, -1.15], ["Br", 0.3313, 0.0431, 1.15], ["Br", 0.9569, 0.6687, 1.15], ["Br", 0.8391, 0.1609, 2.494]], "relaxed_in": "r²SCAN+rVV10"}, "bulk_crystal": {"cell": {"a": 10.889, "b": 8.76, "c": 8.654, "beta": 133.48}, "sites": [["Pa", "4i", 0.1525, 0, 0.4438], ["S", "4i", 0.1664, 0, 0.7494], ["Br", "4i", 0.2318, 0, 0.2111], ["Br", "8j", 0.0471, 0.3038, 0.2696]], "relaxed_in": "r²SCAN+rVV10", "starting_structure": "a calculated one from the Alexandria database"}}, "ground_state": {"method": "r²SCAN+rVV10", "program": "dft", "energy_above_hull_meV_per_atom": 39, "magnetic_order": "none"}, "notes_on_the_results": {"notes": ["The layer changes its shape when it's freed, with atoms moving by up to 0.9 Å.", "The layer's gap comes out indirect, with its valence top at k = (0.5, −0.5) and its conduction bottom at Γ, but by under 0.1 eV, too little for the method to settle.", "In HSE06, by the DFT code, at the same positions and without spin–orbit coupling, the layer's gap is 2.90 eV, direct or nearly so. The crystal's gap in HSE06 is 2.65 eV.", "In the DFT code's r²SCAN+rVV10, the layer's gap is 1.73 eV with spin–orbit coupling and 2.00 eV without.", "The remaining notes are on the crystal's structure and ground state.", "The crystal's relaxation moved far from the starting structure."]}, "run_times": {"this_property": ["r²SCAN+rVV10 single point, 7 runs (10 atoms): from 17 s (16 k-points, cell with vacuum) to 27 s (80 k-points) on 4 vCPUs (Intel Xeon), summing to 2.5 min.", "r²SCAN+rVV10 single point, 4 runs (10 atoms, 80 k-points): 6 to 12 s each on 16 vCPUs (Intel Xeon), summing to 36 s.", "r²SCAN+rVV10 relaxation in a fixed cell, 5 runs (10 atoms, 16 k-points, cell with vacuum): from 9 s (5 steps) to 17 s (8 steps) on 16 vCPUs, summing to 55 s.", "r²SCAN+rVV10 single point with band energies, 4 runs (10 atoms, 16 k-points, cell with vacuum): from 9 s to 23 s (both of those: bands at 32 k-points) on 16 vCPUs, summing to 60 s.", "HSE06 single point with band energies (10 atoms, 16 k-points, bands at 5 k-points, cell with vacuum): 3.0 min on 32 vCPUs (Intel Xeon).", "HSE06 single point with band energies (10 atoms, 36 k-points, bands at 4 k-points): 3.4 min on 16 vCPUs (Intel Xeon).", "r²SCAN+rVV10+SOC single point with band energies, 2 runs (10 atoms, 9 k-points, cell with vacuum): 13 s (with a search for the band edges over many further k-points) and 15 s (bands at 12 k-points) on 16 vCPUs (Intel Xeon).", "Together these used 3.5 vCPU-hours."]}}